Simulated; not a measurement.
{"formula": "BaP", "space_group": "Pbca", "property": "spin–orbit splittings at the band edges", "method": {"name": "r²SCAN with spin–orbit coupling", "program": "dft", "known_error": "In our tests on 11 semiconductors with no atom heavier than tellurium, r²SCAN's split-off energies were typically 5% under the measured ones (in Carrier and Wei, arXiv:cond-mat/0403409), while its gaps are usually too narrow, and its spin splittings have had only one test against measurement (Sakano et al., arXiv:1205.3005)."}, "notes": ["The bands, and so the gap, were made self-consistent with spin–orbit coupling, with no atom moved.", "The crystal has an inversion, which with time reversal keeps every level twofold, so no band's spins are split.", "Coordinates of k are in the reciprocal axes of the conventional cell."], "caution": "Some of these results are doubtful; see the notes after them.", "values": {"r²SCAN_gap_without_the_coupling_eV": 0.85, "r²SCAN_gap_with_the_coupling_eV": 0.85, "valence_top_at": "Γ", "conduction_bottom_at": "near k = (0, 0.46, 0)", "valence_spin_splitting_meV": 0, "valence_spin_splitting_coefficient_α_eV_Å": 0, "conduction_spin_splitting_meV": 0, "conduction_spin_splitting_coefficient_α_eV_Å": 0}, "structure": {"cell": {"a": 6.008, "b": 8.363, "c": 10.307}, "sites": [["Ba", "8c", 0.1108, 0.1797, 0.1269], ["P", "8c", 0.1113, 0.0319, 0.4177]], "relaxed_in": "r²SCAN+rVV10", "starting_structure": "a calculated one from the Alexandria database"}, "ground_state": {"method": "r²SCAN+rVV10", "program": "dft", "energy_above_hull_meV_per_atom": 20, "magnetic_order": "none"}, "notes_on_the_results": {"notes": ["Without the coupling, the valence edge at Γ has three levels within 168 meV. With it, the second pair of levels there lies 131 meV lower than the first, and the third 211 meV lower. The closest fit to one threefold level has a split-off energy of 99 meV. That doesn't count as a value, since without the coupling another level lies only 130 meV beyond them, and may be among those pairs.", "Without the coupling, the conduction edge isn't a threefold level that lies clear of the other bands, so it gets no split-off energy.", "The remaining notes are on the crystal's structure and ground state.", "Another structure of this formula, one built by analogy with a form of SrP, in space group P-62m, lies 17 meV per atom below the crystal.", "At its size, the gap in r²SCAN+rVV10 is typically 20 to 40% too narrow, by our tests, and can be under half the real one."]}, "run_times": {"this_property": ["r²SCAN single point, 2 runs (16 atoms): 10 s (24 k-points) and 19 s (72 k-points) on 4 vCPUs (AMD EPYC).", "r²SCAN single point with band energies, 2 runs (16 atoms, 54 k-points): 9 s (bands at 15 k-points) and 14 s (bands at 79 k-points) on 16 vCPUs (AMD EPYC).", "r²SCAN single point with band energies (16 atoms, 54 k-points, bands at 7 k-points): 17 s on 4 vCPUs (AMD EPYC).", "r²SCAN+SOC single point with band energies (16 atoms, 36 k-points, with a search for the band edges over many further k-points): 20 s on 16 vCPUs (AMD EPYC).", "Together these used 15 vCPU-minutes."]}}